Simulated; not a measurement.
{"formula": "C15H13FN2S", "space_group": "P-1", "property": "band gap", "method": {"name": "HSE06, without phonons or spin–orbit coupling, but for the values that name the coupling", "program": "dft", "known_error": ""}, "notes": ["Coordinates of k are in the reciprocal axes of the conventional cell."], "caution": "The crystal's structure or ground state is in some doubt; see the notes after the results.", "values": {"band_gap_eV": 3.6, "gap_type": "direct", "valence_top_at": "zone-boundary point k = (0.5, 0.5, −0.5)", "conduction_bottom_at": "zone-boundary point k = (0.5, 0.5, −0.5)", "least_direct_gap_eV": 3.6, "band_gap_with_spin_orbit_eV": 3.6}, "structure": {"cell": {"a": 8.081, "b": 8.894, "c": 9.632, "alpha": 111.24, "beta": 103.06, "gamma": 95.91}, "sites": [["C", "2i", 0.0016, 0.1363, 0.1991], ["C", "2i", 0.0445, 0.7366, 0.9845], ["C", "2i", 0.064, 0.7528, 0.3929], ["C", "2i", 0.0805, 0.6052, 0.4068], ["C", "2i", 0.1112, 0.8366, 0.9156], ["C", "2i", 0.128, 0.3323, 0.0605], ["C", "2i", 0.1792, 0.2031, 0.2426], ["C", "2i", 0.1956, 0.8917, 0.4659], ["C", "2i", 0.236, 0.5967, 0.4987], ["C", "2i", 0.2997, 0.9139, 0.9686], ["C", "2i", 0.3505, 0.8801, 0.5555], ["C", "2i", 0.3731, 0.7334, 0.5729], ["C", "2i", 0.4174, 0.3505, 0.236], ["C", "2i", 0.4572, 0.2722, 0.3376], ["C", "2i", 0.4831, 0.3329, 0.7469], ["H", "2i", -0.0259, 0.4995, 0.3456], ["H", "2i", 0.0427, 0.9417, 0.7469], ["H", "2i", 0.1303, 0.7167, 0.0775], ["H", "2i", 0.1867, 0.4062, 0.0096], ["H", "2i", 0.1804, 1.0045, 0.4502], ["H", "2i", 0.2523, 0.4817, 0.5096], ["H", "2i", 0.3194, 1.029, 0.9524], ["H", "2i", 0.3565, 0.9395, 0.091], ["H", "2i", 0.3714, 0.8329, 0.9013], ["H", "2i", 0.3799, 0.6704, 0.2399], ["H", "2i", 0.4333, 0.2694, 0.8115], ["H", "2i", 0.4097, 0.2758, 0.6247], ["H", "2i", 0.4577, 0.9854, 0.6113], ["N", "2i", 0.2376, 0.3024, 0.1731], ["N", "2i", 0.3115, 0.1836, 0.3414], ["S", "2i", 0.4552, 0.5437, 0.8345], ["F", "2i", 0.0869, 0.2385, 0.697]], "relaxed_in": "r²SCAN+rVV10", "starting_structure": "a measured one from the Crystallography Open Database"}, "ground_state": {"method": "r²SCAN+rVV10", "program": "dft", "energy_above_hull_meV_per_atom": 220, "band_gap_eV": 2.89, "magnetic_order": "none"}, "notes_on_the_results": {"notes": ["Spin–orbit coupling doesn't change the gap in r²SCAN on this structure, and so is taken not to change HSE06's.", "The remaining notes are on the crystal's structure and ground state.", "Its volume ends 9% smaller and its cell's a ends 7% shorter than in the measured structure from which it began. The calculation leaves out thermal and zero-point expansion."]}, "run_times": {"this_property": ["HSE06 single point with band energies (64 atoms, 18 k-points, bands at 6 k-points): 39 s on 32 vCPUs (Intel Xeon).", "r²SCAN single point, 2 runs (64 atoms): 14 s (18 k-points) and 31 s (80 k-points) on 16 vCPUs (Intel Xeon).", "r²SCAN single point with band energies, 3 runs (64 atoms, 18 k-points): from 24 s (bands at 38 k-points) to 27 s (bands at 78 k-points) on 16 vCPUs (Intel Xeon), summing to 76 s.", "r²SCAN+SOC single point with band energies (64 atoms, 18 k-points, with a search for the band edges over many further k-points): 44 s on 16 vCPUs (Intel Xeon).", "Together these used 65 vCPU-minutes.", "Of these, the runs added for a study of the band edges with spin–orbit coupling (methods run: r²SCAN, r²SCAN+SOC) used 44 vCPU-minutes.", "A calculation may also rest on runs that weren't added for it."]}}